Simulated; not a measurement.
{"formula": "RbBrO4", "space_group": "Pnma", "property": "band gap under pressure", "method": {"name": "r²SCAN, from cells of slightly less and more volume with the shape and atoms relaxed, at 0 K", "program": "dft", "known_error": "In our tests of r²SCAN on nine mostly stiff crystals without moments, the gap's dE/d ln V was on average 1.0 eV from the measured one and its dE/dP 7 meV per GPa, though a soft crystal's error per GPa can be many times that."}, "notes": ["The remaining notes are on the crystal's structure and ground state.", "The gap in r²SCAN is typically 20 to 30% too narrow, by our tests."], "caution": "Some of these results are doubtful; see the notes after them.", "values": {"gap_slope_with_pressure_meV_per_GPa": 2.7, "gap_slope_with_log_volume_eV": -0.05, "least_direct_gap_slope_with_log_volume_eV": 0.0, "hydrostatic_bulk_modulus_GPa": 17.4}, "structure": {"cell": {"a": 9.371, "b": 6.01, "c": 7.705}, "sites": [["Rb", "4c", 0.1782, 0.25, 0.1606], ["Br", "4c", 0.0725, 0.25, 0.6853], ["O", "4c", 0.2061, 0.25, 0.5515], ["O", "4c", 0.4225, 0.25, 0.9187], ["O", "8d", 0.0824, 0.0308, 0.8085]], "relaxed_in": "r²SCAN", "starting_structure": "a calculated one from the Materials Cloud three-dimensional crystals database, as copied in the data set Massive Atomic Diversity"}, "ground_state": {"method": "r²SCAN", "program": "dft", "energy_above_hull_meV_per_atom": 253, "band_gap_eV": 4.32, "magnetic_order": "none"}, "notes_on_the_results": {"notes": ["With 2% less and more volume (steps of 0.02 in ln V), and the shape and atoms relaxed, the pressure changes by +0.37 and −0.33 GPa, which is a bulk modulus of 17.4 GPa. Each 1% of volume changes a by 0.31%, b by 0.34% and c by 0.35%.", "The r²SCAN gap changes by +1 meV when squeezed and by −1 meV when stretched, so dE/d ln V is −0.05 eV and dE/dP is 2.7 meV per GPa.", "The least direct gap changes by 0 meV when squeezed and by 0 meV when stretched, so its dE/d ln V is 0.00 eV and its dE/dP is 0.1 meV per GPa.", "A slope of under 1 eV in the volume is within the method's error, so even its sign is unsure."]}, "run_times": {"this_property": ["r²SCAN relaxation in a fixed cell, 8 runs (24 atoms, 90 k-points): from 6 s (1 step) to 16 s (5 steps) on 16 vCPUs (AMD EPYC), summing to 81 s.", "r²SCAN single point with band energies, 3 runs (24 atoms, 24 k-points): from 9 s (bands at 48 k-points) to 10 s (bands at 54 k-points) on 16 vCPUs (AMD EPYC), summing to 29 s.", "Together these used 29 vCPU-minutes."]}}